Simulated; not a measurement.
{"film": "amorphous In–Ga oxide (In:Ga = 2:1)", "defect": "one added O", "series": "Added O atoms in amorphous In–Ga oxide (In:Ga = 2:1), from site to site", "method": "Plane-wave PAW DFT in our DFT code, at the one k-point (¼, ¼, ¼) and at the film's own fixed lattice. r²SCAN found the structures, with the middle of a smooth cutoff at 330 eV in the searches and then at 540 eV. HSE06, DD-PBE0 and HISS are single points at those structures, at 510 eV. DD-PBE0 has 1/ε∞ = 0.259 of exact exchange, by the film's calculated ε∞, and HISS is a double range-separated hybrid. An even number of electrons was relaxed without spin, and then tested for a lower magnetic state in r²SCAN, but in the hybrids only at a peroxide's saddles with a narrow gap. \"HSE06, relaxed\" is no single point, but has each structure converged again in HSE06. At each charge DFT relaxed starting structures about the site. Where a first round of those gave a form of the wanted sort, with an even number of electrons, a learned potential proposed more. The lowest form of that sort was taken, which needn't be the lowest in the cell. Where hops were searched, it then settled, step by step, into any lower minimum that it reaches with its charge kept, either over less than 0.2 eV or, if that minimum is no hop away, by a way no higher than its lowest hop. The film wasn't annealed about it. At −2 the added O is an oxide ion like the rest, and is taken to be the one that is left over when all O are matched to the perfect film's sites by the least movement. At 0 two O are bonded, as a peroxide. The first starts lay within about 3.5 Å of the chosen O, and were followed wherever they relaxed to. The charge −1, which has one hole within 4.2 Å of the added O, was searched from their forms. A single hole counts as trapped if two atoms have at least 0.45 of its spin in r²SCAN, by Hirshfeld's moments. r²SCAN tends to spread a hole, and to distort the film too little about it. It may find none where a hybrid would, and the hybrids' single points may bind one too weakly. That, or a missed form, would make the correlation energy U too low. So a hole was also relaxed in HSE06 directly, with the metals pushed back from one O near the defect, and the spin set there. It began from r²SCAN's lowest minimum, or from the form with no hole, and r²SCAN's starts may include its result. In \"HSE06, relaxed\", levels and comparisons between sites take the lower of the two forms, unless that hole went over 4.2 Å away. Where it's over 0.1 eV the lower, those comparisons leave out the other methods' values that involve this charge, as a film's means always do. They leave out those values in every method where HSE06's hole didn't stay at the defect, and r²SCAN's lies over 0.2 eV above one that spread or went elsewhere. A formation energy has the Fermi level at the same method's conduction edge, counts O from ½O₂ at rest, and has Kumagai and Oba's correction for a charge's images. A level (q/q′) is the Fermi level at which those charges' lowest forms tie. Unless they say otherwise, levels are counted from the same method's conduction edge in the perfect cell, with its atoms at rest, so a positive one is in the band. The valence edge is that cell's highest filled level, and a level under it means that the holes would rather be in the band. Two charges' forms may lie at different places, and what is calculated from both then includes the energy of that move. The edges are from a 2×2×2 mesh through Γ. Electrons that spread over more than a quarter of the atoms are the band's, and give no value. Atoms' charges and spins, lengths and harmonic wavenumbers are r²SCAN's, the last with all but the defect's own atoms held. A free energy adds the ideal gases, those atoms' modes and an O₂'s spin states, less the chosen O's three modes for each O of the film that those atoms include or replace, and no other change in the film's vibrations or edges. To see whether the glass itself had relaxed, each of r²SCAN's forms was undone and relaxed, which can miss a gain. A form one hop away wasn't, and may include one. It's the end of a hop that was recorded, and others may end lower. In, Ga and Zn count as bonded to O, F or N within 2.65, 2.35 and 2.5 Å, and to Cl within 0.35 more. Two anions are bonded within 2.1 Å, or 2.3 with Cl. A metal's count of O leaves out an added O₂. Its bond to O is broken or made if it passes that length by 0.15 Å on both sides. Coordinates are in Å from the middle of the defect's anions, or from the O that has most of a lone hole, as are a form's distances to the chosen site and to other forms. The film's change leaves out any atom that is added or taken out, with its bonds.", "film's_making": "The film is modelled by 8 cubic, periodic and stoichiometric cells of 180 atoms, with no surface and no hydrogen of their own. A learned potential cooled each from a melt, at 10 K/ps from 1,900 to 700 K, at no pressure. r²SCAN relaxed the cells to zero pressure, though a cube keeps a shear stress of about 1 GPa, and aged them: it put a vacancy (neutral, and +2) or a proton at each O, or a hydride beside each metal atom, relaxed, undid that and relaxed again, and kept any form that was over 0.04 eV lower with no O–O or metal–metal bond. A wider search can still find lower ones. A sputtered or ALD film isn't made so, and its structure may differ.", "known_errors": "At 30 sites of ten such defects in three compositions, r²SCAN's search was repeated with up to twice the starts and other random shakes. Of their 55 forms, 51 kept their energy within 0.05 eV. The other four differed by 0.3 to 0.5 eV (20 to 35% of r²SCAN's mean gap), two each way, so a search can miss a lower form. In cells four times as large, relaxed again in r²SCAN at the lower cutoff and with no new search, 55 formation energies moved by 0.13 eV, and 39 levels by 0.12 (root mean squares; both about 9% of that gap). Those of charged added O, of two holes and of two trapped electrons moved by up to 0.5. At the same structures, 16 r²SCAN levels differed in VASP by 0.04 eV, and 47 formation energies by 0.08 (root mean squares; 3 and 6% of that gap). From each method's conduction edge, 27 two-electron levels of added O, and of N, F or Cl in an O's place, lay on average 0.60 eV higher in r²SCAN than in the RPA with G₀W₀'s edge, and 0.42 higher in HSE06 (20 and 14% of G₀W₀'s gap). DD-PBE0's and HISS's differed from the RPA's by 2 and 4% of it (root mean squares).", "lab_check": "No energy or level of this defect in an amorphous film was compared with a measurement, so those and their trends with composition are unchecked. We found no sound measured energy of a peroxide of In, Ga or Zn. In crystals, the enthalpies of making Li₂O₂, SrO₂ and BaO₂ from their metals' oxides and O₂ were compared with measured ones, at 298 K and with r²SCAN's harmonic modes. HSE06's were too high by 0.29 eV for each added O (a root mean square; 49% of their size), which misses our bar of 0.2 eV, DD-PBE0's by 49%, HISS's by 41% and r²SCAN's by 27%. HSE06's changes between metals were off by 17% of the measured changes, within our bar of 50%. HSE06's gap of amorphous InGaZnO₄ is 21% under measured ones, and DD-PBE0's and HISS's are 8 to 9% over.", "cell": {"atoms": "In48 Ga24 O108", "side_Å": 13.28, "film's_density_g/cm³": 6.44}, "site": "cell 6, site 137, an O that was chosen at random, apart from its cell's others, though its defect then led to a lower form of the cell", "cell's_gap_eV": {"r²SCAN": 1.52, "HSE06": 2.48, "DD-PBE0": 3.26, "HISS": 3.4, "HSE06, relaxed": 2.52}, "calculated_static_permittivity_in_the_correction": 14.8, "charges": [{"charge": "0", "starting_structures": "51", "it_is": "a peroxide ion", "bonds": ["O–O at 1.507 Å"], "its_anions": [{"atom": "O", "its_metals_(and_how_many_O_each_has)": "In at 2.12 Å (7 O), In at 2.32 Å (6 O), In at 2.47 Å (7 O)", "Bader_charge_e": -0.7}, {"atom": "O", "its_metals_(and_how_many_O_each_has)": "In at 2.16 Å (7 O), Ga at 2.26 Å (5 O), In at 2.33 Å (6 O)", "Bader_charge_e": -0.72}], "from_the_chosen_site_Å": 4.28, "film's_change": {"furthest_move": "O by 1.12 Å", "move_over_0.5_Å": "3 O and 1 In", "bonds_broken": "3 In–O", "bonds_made": "5 In–O"}, "atoms_within_3.5_Å_xyz": "O 0.36 0.35 0.56; O -0.36 -0.35 -0.56; In 1.26 0.47 -1.74; In -0.81 2.11 0.77; Ga 0.38 -2.48 -0.47; In -0.64 -0.64 2.40; O -0.19 -2.33 1.28; O -2.30 0.27 1.37; O 1.92 -1.60 -1.15; In -2.67 -0.12 -0.74; O 0.42 2.60 -1.42; O -2.32 1.98 -0.73; O -0.76 -2.47 -1.93; O -0.31 1.55 2.99; O -0.12 0.74 -3.32", "its_own_atoms'_wavenumbers_cm⁻¹": [829, 486, 461, 329, 323, 208], "formation_energy_eV": {"r²SCAN": 0.95, "HSE06": 1.26, "DD-PBE0": 1.26, "HISS": 1.34, "HSE06, relaxed": 1.26}, "to_add_for_a_free_energy_eV": {"against": "0.2 bar of O₂"}}, {"charge": "−1", "starting_structures": "9, of which 7 trapped their charge on other atoms", "its_anions": [{"atom": "O", "its_metals_(and_how_many_O_each_has)": "Ga at 1.99 Å (5 O), In at 2.17 Å (6 O), In at 2.34 Å (7 O)", "Bader_charge_e": -0.87, "spin": 0.69}], "atoms_with_at_least_0.1_of_the_hole's_spin": [{"atom": "O", "its_metals_(and_how_many_O_each_has)": "Ga at 1.99 Å (5 O), In at 2.17 Å (6 O), In at 2.34 Å (7 O)", "Bader_charge_e": -0.87, "spin": 0.69, "is_the_defect's_own_atom": true}], "from_the_chosen_site_Å": 4.59, "film's_change": {"furthest_move": "O by 0.81 Å", "move_over_0.5_Å": "2 O and 2 In", "bonds_broken": "2 In–O", "bonds_made": "4 In–O"}, "atoms_within_3.5_Å_xyz": "O 0.00 0.00 0.00; Ga 1.53 1.26 0.23; In 0.99 -1.93 0.15; In -2.11 -0.77 -0.65; O -2.05 -0.08 1.38; O 2.50 -0.35 -0.30; O -0.57 -2.13 -1.49; Ga -0.25 1.53 -2.17; O 0.89 1.54 2.01; O -1.83 1.52 -1.28; O 1.35 2.01 -1.48; O -0.71 -2.58 1.24; O 0.51 -0.02 -3.02; Ga -1.58 -1.49 2.44", "formation_energy_eV": {"r²SCAN": 0.07, "HSE06": 0.38, "DD-PBE0": 0.03, "HISS": -0.04, "HSE06, relaxed": 0.36}, "of_which_the_images'_correction_in_r²SCAN_eV": 0.04, "the_hole_as_it_relaxed_in_HSE06_directly,_with_that_method's_lengths_and_spins": {"its_anions": [{"atom": "O", "its_metals_(and_how_many_O_each_has)": "Ga at 1.99 Å (5 O), In at 2.19 Å (6 O), In at 2.36 Å (7 O)", "spin": 0.79}], "atoms_with_at_least_0.1_of_the_hole's_spin": [{"atom": "O", "its_metals_(and_how_many_O_each_has)": "Ga at 1.99 Å (5 O), In at 2.19 Å (6 O), In at 2.36 Å (7 O)", "spin": 0.79, "is_the_defect's_own_atom": true}], "from_the_chosen_site_Å": 4.6, "from_the_other_charges'_forms_Å": {"0": 5.7, "−2": 0.4}, "film's_change": {"furthest_move": "In by 0.78 Å", "move_over_0.5_Å": "2 In and 1 O", "bonds_broken": "3 In–O", "bonds_made": "4 In–O"}, "formation_energy_eV": {"HSE06, relaxed": 0.36}}}, {"charge": "−2", "starting_structures": "39", "it_is": "an oxide ion", "its_anions": [{"atom": "O", "its_metals_(and_how_many_O_each_has)": "Ga at 1.96 Å (5 O), In at 2.12 Å (6 O), Ga at 2.14 Å (5 O), In at 2.23 Å (6 O)", "Bader_charge_e": -1.31}], "from_the_chosen_site_Å": 4.4, "film's_change": {"furthest_move": "O by 0.89 Å", "move_over_0.5_Å": "3 O and 2 In", "bonds_broken": "2 In–O", "bonds_made": "7 In–O"}, "atoms_within_3.5_Å_xyz": "O 0.00 0.00 0.00; Ga 1.49 1.17 0.49; In 0.93 -1.87 0.35; Ga -0.25 1.25 -1.72; In -2.07 -0.81 -0.27; O 2.59 -0.40 0.03; O -1.91 1.52 -0.97; O -0.63 -2.29 -1.22; O 1.39 1.93 -1.26; O -2.13 -0.12 1.75; O 0.51 -0.19 -2.75; O 0.88 1.48 2.29; O -0.74 -2.58 1.53; In 2.62 0.13 -2.05", "its_own_atoms'_wavenumbers_cm⁻¹": [527, 482, 335], "formation_energy_eV": {"r²SCAN": -1.13, "HSE06": -1.14, "DD-PBE0": -1.84, "HISS": -1.98, "HSE06, relaxed": -1.2}, "of_which_the_images'_correction_in_r²SCAN_eV": 0.26, "to_add_for_a_free_energy_eV": {"against": "0.2 bar of O₂", "100 °C": 0.39}}], "between_the_charges'_forms_in_r²SCAN_Å": {"0 and −1": 5.6, "0 and −2": 5.4, "−1 and −2": 0.3}, "levels_from_the_conduction_edge_eV": {"(0/−2)": {"r²SCAN": -1.04, "HSE06": -1.2, "DD-PBE0": -1.55, "HISS": -1.66, "HSE06, relaxed": -1.23}, "(0/−1)": {"r²SCAN": -0.88, "HSE06": -0.88, "DD-PBE0": -1.23, "HISS": -1.38, "HSE06, relaxed": -0.9}, "(−1/−2)": {"r²SCAN": -1.2, "HSE06": -1.53, "DD-PBE0": -1.87, "HISS": -1.94, "HSE06, relaxed": -1.56}}, "those_levels_over_the_valence_edge_eV": {"(0/−2)": {"r²SCAN": 0.48, "HSE06": 1.28, "DD-PBE0": 1.71, "HISS": 1.74, "HSE06, relaxed": 1.29}, "(0/−1)": {"r²SCAN": 0.64, "HSE06": 1.6, "DD-PBE0": 2.03, "HISS": 2.02, "HSE06, relaxed": 1.62}, "(−1/−2)": {"r²SCAN": 0.32, "HSE06": 0.96, "DD-PBE0": 1.39, "HISS": 1.46, "HSE06, relaxed": 0.96}}, "correlation_energy_U,_the_second_electron's_level_less_the_first's_eV": {"r²SCAN": -0.32, "HSE06": -0.65, "DD-PBE0": -0.64, "HISS": -0.56, "HSE06, relaxed": -0.66}, "stablest_of_these_charges_at_the_conduction_edge,_before_any_hop": {"r²SCAN": "−2", "HSE06": "−2", "DD-PBE0": "−2", "HISS": "−2", "HSE06, relaxed": "−2"}, "those_methods_agree_on_it": true, "notes": ["Adding this defect and undoing it lowered the cell by 0.22 eV in r²SCAN, so the search began again from the lower cell, in which the chosen O may have moved, and all values are counted from that.", "At charge 0, this is the form into which it settled while its hops were searched, 0.06 eV under the first search's lowest in r²SCAN.", "At charge −1, the film doesn't go back once the defect is undone, but in r²SCAN stays 0.10 eV over where it began.", "At charge −2, the film doesn't go back once the defect is undone, but in r²SCAN stays 0.10 eV over where it began.", "At charge −1, r²SCAN's search also reached a form that is 0.15 eV lower, but isn't counted, as it traps its charge on other atoms."], "note_on_the_runs": "A run of rough relaxations has up to four, with the time of all and the steps of the longest.", "run_times": ["rough r²SCAN relaxations of a search, in our DFT code, 86 runs (180 to 181 atoms): 72 to 1,787 s each on 4 vCPUs (AMD EPYC, AMD EPYC 9755, Intel Xeon).", "relaxations with a learned potential, and not DFT, 4 runs (181 atoms): 4 to 9 s each on one shared H100.", "r²SCAN relaxation and single point, in our DFT code, 13 runs (180 to 181 atoms): 166 to 1,298 s each on 8 vCPUs (AMD EPYC, AMD EPYC 9755, Intel Xeon).", "single points in HSE06, DD-PBE0, HISS, with the search for lower states, in our DFT code, 7 runs (180 to 181 atoms): 39 to 116 s each on one H100.", "HSE06 relaxation and single point, in our DFT code, 9 runs (180 to 181 atoms): 21 to 68 s each on one H100.", "r²SCAN force constants by finite differences, in our DFT code, 6 runs (180 to 181 atoms): 271 to 477 s each on 8 vCPUs (AMD EPYC, AMD EPYC 9755, Intel Xeon).", "the molecule O₂ in each method, in our DFT code (2 atoms): 82 s on one H200.", "rough r²SCAN relaxations of a search, in our DFT code (180 atoms): 60 s on 8 vCPUs (AMD EPYC).", "single points in r²SCAN, HSE06, DD-PBE0, HISS, with the search for lower states, in our DFT code (180 atoms): 144 s on one H100.", "single points in HSE06, with the search for lower states, in our DFT code (180 atoms): 43 s on one H100."]}